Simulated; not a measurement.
{"material": "amorphous SiO₂/largely crystalline HfO₂ with an oxide layer of 75% Ho and 25% Ba", "family": "dipole layers between amorphous silica and largely crystalline hafnia", "design": {"dopant": "Ba", "codopant": "Ho", "share": 75}, "added_cations_1e14_per_cm2": {"Ba": 1.81, "Ho": 5.44}, "method": "Learned potentials made this structure. NEP89 quenched the two films, and PET-MAD relaxed them, and then, with every mass set to 25 u, melted the middle of the stack at 5000 K, held it at 3200 K for 4.5 ps, cooled it to 1400 K in 9 ps and then to 100 K, and relaxed it. r²SCAN in our DFT code at 500 eV (PAW, Γ point, dipole correction) then relaxed it for up to 12 steps, towards 0.12 eV/Å. Atoms tagged 0 stayed where the potentials put them, and those tagged 2 moved as one body. The undoped stacks' and crystalline oxides' values were calculated beforehand in our DFT code, with the same PAW files. A threshold shift is the vacuum step of a blank, which is the same stack with a layer of HfO₂, less this stack's. The learned potential is poor for open 4f shells, so it melted Y in place of Ho, and only the DFT relaxation tells the two apart. There Ho is trivalent, with its 4f electrons held in the core, so their levels are left out of the gap.", "check_against_measurements": "This method missed its check: for six elements, differences between mean shifts were 0.32 V off, where 0.25 was allowed and predicting no change gives 0.44. That supports a large change's direction, and not its size. The other quantities are unchecked. No measured shift was compared for Ba. No measured shift was compared for Ho.", "limits": "There is no silicon channel, gate metal or fixed charge, and the layer was put at the interface by hand. The potentials have no explicit long-range electrostatics. PET-MAD's energies favour large dipoles more than r²SCAN's do, so it probably exaggerates differences between layers. The slab's free faces can set its gap. The melt's height is fixed by an assumed volume for each oxide, which the added thickness mostly repeats.", "note": "This is one small glass. Its step scatters from glass to glass by 0.6 to 1.2 V, depending on the layer, so only the mean of many is a prediction. A state's shares are as our DFT code divides it among the atoms, and another division would give other shares.", "caution": "Some of these results are doubtful; see the notes after them.", "zero_of_the_shifts": "The blank only adds HfO₂ to HfO₂, which should shift nothing, yet its vacuum step lies 0.26 ± 0.05 V from that of the stack with no layer, for an unknown cause. So the zero of these shifts is unsure by about that much, and those from the blank were mostly more negative than the measured ones.", "threshold_shift_of_all_cells_V": {"mean": -0.553, "standard_error": 0.078, "cells": 128, "mean_from_the_stack_with_no_layer": -0.289}, "r2SCAN": {"vacuum_step_hafnia_less_silica_eV": -0.413, "slab_gap_eV": 3.942, "highest_filled_state_shares": {"O": 0.95, "Si": 0.0, "Hf": 0.05, "Ba": 0.0, "Ho": 0.0}, "lowest_empty_state_shares": {"O": 0.46, "Si": 0.01, "Hf": 0.31, "Ba": 0.01, "Ho": 0.2}, "threshold_shift_V": -0.471, "largest_force_left_eV_per_angstrom": 0.568, "dopants": {"Ba": {"effective_coordination_number": 5.47, "oxygen_bond_angstrom": 2.712, "share_of_its_oxygens_on_Si": 0.56, "share_of_its_oxygens_on_Hf": 0.56}, "Ho": {"effective_coordination_number": 5.27, "oxygen_bond_angstrom": 2.264, "share_of_its_oxygens_on_Si": 0.27, "share_of_its_oxygens_on_Hf": 0.81}}, "Si_O_Si_bridges": 44, "oxygens_on_one_Si": 8, "O_O_bonds": 0}, "structure_from_the_learned_potentials": {"cell_angstrom": [10.5, 10.5, 29.0], "elements": "O Si O O O O Si O O O Si O O Si O O Si Si Si O O Si O O O Si Si O Si O O O Si O O Si Si O O Si O Si O Si O O O O Si Si O O Si O O Si O O Si O O O O O O O Si O O O Si O O O Hf O O O O O Hf O O Hf O O Hf O O O Hf O O O Hf O O O Hf O Hf O O O O O O O O O O O Hf O O Hf Hf Hf O O Hf O O Hf Hf Hf Hf Hf Hf Hf O O O Hf Hf Hf O O O O O O Hf O Ba Ho O Ba O O Ho O Ho O Ho O O Ho O Ho O O O", "tags": "0100100010110011011101001011001101001001100010000001001000010111011011111122122211121122122121122121112221121222221121222221212221111111211112121111111111111111111", "positions_angstrom": [[7.891, 5.193, 6.304], [9.317, 1.907, 10.531], [6.822, 0.282, 8.034], [1.609, 0.13, 7.985], [1.842, 2.104, 10.163], [0.536, 1.276, 5.863], [8.693, 3.921, 6.969], [8.406, 7.182, 8.006], [3.736, 9.367, 11.969], [0.491, 7.145, 7.898], [8.878, 4.711, 10.034], [7.855, 1.848, 9.83], [2.058, 3.404, 5.355], [9.74, 7.282, 8.944], [9.783, 6.024, 9.971], [7.148, 8.875, 9.827], [4.563, 2.6, 8.243], [2.78, 8.059, 11.719], [3.132, 6.708, 14.532], [7.419, 4.921, 10.604], [5.439, 8.671, 7.738], [10.247, 7.986, 11.609], [3.94, 5.146, 5.216], [1.858, 6.798, 5.625], [2.67, 4.827, 9.701], [4.308, 0.776, 5.914], [6.059, 5.676, 11.079], [1.245, 8.624, 11.874], [6.03, 9.64, 8.888], [7.02, 7.79, 5.832], [6.42, 9.688, 12.19], [5.127, 1.248, 12.443], [7.302, 1.797, 8.3], [10.017, 8.431, 10.018], [4.41, 7.724, 5.47], [0.564, 7.515, 6.302], [7.3, 8.533, 11.406], [9.622, 7.086, 5.674], [4.414, 2.258, 5.166], [2.863, 3.365, 10.473], [8.773, 8.701, 12.131], [1.221, 1.483, 8.787], [6.127, 2.892, 8.341], [3.434, 6.524, 5.952], [5.42, 4.824, 12.24], [3.928, 3.719, 7.288], [5.436, 10.142, 5.557], [4.317, 1.161, 7.506], [8.194, 6.815, 6.425], [3.628, 3.622, 5.7], [8.135, 2.38, 7.016], [3.157, 6.98, 12.898], [0.884, 2.815, 6.284], [3.536, 6.479, 7.562], [10.204, 1.254, 9.332], [1.424, 10.497, 6.363], [8.848, 4.271, 8.529], [2.868, 0.084, 5.626], [5.616, 8.594, 6.121], [3.991, 2.423, 15.561], [0.703, 9.109, 6.044], [6.616, 7.11, 11.671], [2.853, 3.508, 12.069], [5.051, 10.334, 9.994], [10.112, 3.799, 6.195], [4.183, 2.722, 9.793], [3.554, 6.155, 9.239], [1.507, 2.741, 7.8], [5.098, 5.932, 9.76], [10.228, 6.629, 12.449], [4.966, 10.358, 11.636], [2.998, 7.391, 10.219], [3.653, 5.169, 14.894], [2.155, 8.733, 18.555], [10.04, 0.63, 22.305], [8.292, 10.014, 22.018], [9.991, 0.773, 20.241], [6.54, 9.692, 23.83], [8.291, 7.291, 21.826], [8.288, 2.041, 21.818], [2.198, 1.584, 16.344], [5.696, 10.015, 17.206], [9.224, 1.319, 12.006], [4.789, 8.545, 23.407], [6.793, 2.834, 14.399], [8.032, 0.236, 15.117], [1.289, 8.547, 23.411], [1.289, 4.768, 22.02], [10.481, 8.774, 19.819], [4.789, 10.015, 22.015], [8.289, 3.292, 23.404], [0.885, 0.975, 17.879], [8.29, 4.766, 22.018], [4.895, 1.725, 18.358], [8.26, 5.435, 19.324], [3.041, 2.0, 23.774], [3.044, 7.251, 23.783], [5.183, 8.262, 19.07], [6.54, 5.88, 22.309], [7.823, 7.308, 18.626], [7.594, 4.517, 15.722], [7.219, 3.306, 19.522], [4.787, 4.767, 22.019], [6.536, 7.252, 23.778], [6.539, 2.0, 23.772], [2.848, 6.233, 20.189], [4.521, 6.216, 17.516], [4.786, 7.292, 21.823], [2.775, 10.205, 16.268], [4.787, 2.041, 21.818], [10.036, 1.998, 23.777], [1.289, 10.016, 22.018], [3.039, 0.63, 22.303], [1.286, 7.294, 21.828], [0.104, 9.239, 16.168], [8.774, 2.045, 19.124], [8.291, 8.544, 23.409], [4.046, 4.308, 16.864], [3.038, 9.693, 23.831], [1.286, 2.043, 21.821], [4.788, 3.292, 23.404], [10.041, 9.691, 23.834], [10.037, 7.249, 23.786], [1.105, 7.113, 19.553], [10.039, 5.882, 22.312], [1.211, 10.397, 19.504], [1.288, 3.294, 23.406], [6.541, 0.629, 22.303], [3.038, 5.882, 22.311], [4.902, 10.236, 19.072], [0.512, 1.742, 15.366], [3.124, 0.346, 20.084], [9.88, 3.614, 19.037], [9.592, 0.542, 16.379], [4.694, 6.377, 19.53], [5.344, 2.88, 19.863], [6.539, 4.44, 23.832], [6.485, 0.408, 20.121], [1.59, 6.959, 15.029], [0.949, 6.486, 17.669], [6.432, 5.689, 20.238], [10.039, 4.439, 23.834], [1.907, 8.444, 16.528], [3.037, 4.44, 23.834], [0.49, 4.2, 13.086], [6.243, 1.568, 16.433], [9.996, 6.032, 20.173], [9.35, 7.432, 14.767], [5.967, 3.792, 16.775], [6.987, 6.37, 15.448], [4.607, 3.32, 13.462], [8.674, 0.058, 18.134], [5.802, 7.8, 16.752], [2.181, 3.539, 17.137], [7.474, 1.078, 13.218], [3.891, 7.825, 15.461], [9.677, 3.521, 10.82], [0.14, 4.464, 17.146], [9.543, 4.68, 15.124], [8.335, 9.068, 19.712], [8.47, 5.076, 17.426], [4.295, 4.271, 19.053], [8.439, 2.279, 17.019]]}, "structure_after_r2SCAN": {"cell_angstrom": [10.5, 10.5, 29.0], "elements": "O Si O O O O Si O O O Si O O Si O O Si Si Si O O Si O O O Si Si O Si O O O Si O O Si Si O O Si O Si O Si O O O O Si Si O O Si O O Si O O Si O O O O O O O Si O O O Si O O O Hf O O O O O Hf O O Hf O O Hf O O O Hf O O O Hf O O O Hf O Hf O O O O O O O O O O O Hf O O Hf Hf Hf O O Hf O O Hf Hf Hf Hf Hf Hf Hf O O O Hf Hf Hf O O O O O O Hf O Ba Ho O Ba O O Ho O Ho O Ho O O Ho O Ho O O O", "tags": "0100100010110011011101001011001101001001100010000001001000010111011011111122122211121122122121122121112221121222221121222221212221111111211112121111111111111111111", "positions_angstrom": [[7.891, 5.193, 6.304], [9.313, 1.934, 10.532], [6.822, 0.282, 8.034], [1.609, 0.13, 7.985], [1.858, 2.077, 10.147], [0.536, 1.276, 5.863], [8.693, 3.921, 6.969], [8.406, 7.182, 8.006], [3.551, 9.4, 11.855], [0.491, 7.145, 7.898], [8.875, 4.748, 10.027], [7.84, 1.855, 9.837], [2.058, 3.404, 5.355], [9.74, 7.282, 8.944], [9.85, 6.012, 9.948], [7.089, 8.87, 9.844], [4.563, 2.6, 8.243], [2.58, 8.12, 11.568], [2.814, 6.772, 14.324], [7.403, 5.018, 10.541], [5.439, 8.671, 7.738], [10.065, 8.121, 11.618], [3.94, 5.146, 5.216], [1.858, 6.798, 5.625], [2.594, 4.85, 9.598], [4.308, 0.776, 5.914], [6.022, 5.698, 11.085], [1.081, 8.734, 11.778], [6.03, 9.64, 8.888], [7.02, 7.79, 5.832], [6.21, 9.7, 12.151], [4.929, 1.287, 12.266], [7.302, 1.797, 8.3], [9.837, 8.467, 10.001], [4.41, 7.724, 5.47], [0.564, 7.515, 6.302], [7.171, 8.569, 11.433], [9.622, 7.086, 5.674], [4.414, 2.258, 5.166], [2.8, 3.412, 10.386], [8.623, 8.872, 12.133], [1.221, 1.483, 8.787], [6.127, 2.892, 8.341], [3.434, 6.524, 5.952], [5.437, 4.803, 12.237], [3.928, 3.719, 7.288], [5.436, 10.142, 5.557], [4.317, 1.161, 7.506], [8.194, 6.815, 6.425], [3.628, 3.622, 5.7], [8.135, 2.38, 7.016], [2.889, 6.983, 12.695], [0.884, 2.815, 6.284], [3.536, 6.479, 7.562], [10.192, 1.301, 9.313], [1.424, 10.497, 6.363], [8.848, 4.271, 8.529], [2.868, 0.084, 5.626], [5.616, 8.594, 6.121], [3.346, 2.518, 15.082], [0.703, 9.109, 6.044], [6.545, 7.129, 11.711], [2.732, 3.625, 11.958], [4.965, 10.328, 9.908], [10.112, 3.799, 6.195], [4.161, 2.784, 9.777], [3.489, 6.185, 9.214], [1.507, 2.741, 7.8], [5.008, 5.981, 9.811], [10.002, 6.771, 12.45], [4.787, 10.369, 11.534], [2.843, 7.45, 10.087], [3.296, 5.237, 14.642], [1.538, 8.612, 18.254], [9.264, 0.706, 21.842], [7.516, 10.09, 21.555], [9.244, 0.708, 19.812], [5.764, 9.768, 23.366], [7.515, 7.367, 21.363], [7.512, 2.117, 21.355], [1.895, 1.716, 16.167], [5.314, 10.025, 16.749], [9.204, 1.313, 11.982], [4.013, 8.621, 22.944], [6.515, 2.735, 14.141], [7.746, 0.336, 14.863], [0.512, 8.622, 22.947], [0.512, 4.844, 21.557], [9.724, 8.752, 19.179], [4.013, 10.091, 21.552], [7.513, 3.368, 22.941], [0.253, 1.089, 17.64], [7.514, 4.842, 21.555], [4.074, 1.846, 17.657], [7.553, 5.422, 18.889], [2.264, 2.075, 23.311], [2.268, 7.327, 23.32], [4.486, 8.351, 18.602], [5.763, 5.956, 21.846], [7.155, 7.396, 18.036], [7.121, 4.579, 15.25], [6.48, 3.322, 19.007], [4.011, 4.843, 21.556], [5.76, 7.328, 23.314], [5.762, 2.076, 23.309], [2.113, 6.192, 19.727], [4.005, 6.24, 17.107], [4.009, 7.368, 21.36], [2.588, 10.302, 16.54], [4.011, 2.117, 21.355], [9.26, 2.074, 23.314], [0.513, 10.092, 21.554], [2.263, 0.706, 21.84], [0.51, 7.37, 21.365], [-0.09, 9.401, 15.859], [8.124, 2.12, 18.852], [7.515, 8.62, 22.946], [3.623, 4.287, 16.558], [2.262, 9.768, 23.367], [0.51, 2.119, 21.357], [4.012, 3.368, 22.941], [9.265, 9.767, 23.37], [9.26, 7.325, 23.323], [0.36, 7.023, 19.068], [9.263, 5.958, 21.849], [0.523, 10.354, 19.15], [0.511, 3.37, 22.943], [5.765, 0.705, 21.839], [2.262, 5.958, 21.848], [4.063, 10.266, 18.294], [0.2, 1.847, 15.157], [2.396, 0.426, 19.63], [9.142, 3.735, 18.892], [9.31, 0.65, 16.099], [3.982, 6.447, 19.118], [4.638, 2.701, 19.371], [5.762, 4.516, 23.369], [5.51, 0.706, 19.583], [1.274, 6.986, 14.84], [0.121, 6.247, 17.298], [5.771, 5.877, 19.772], [9.262, 4.515, 23.371], [1.644, 8.531, 16.259], [2.261, 4.516, 23.371], [0.506, 4.455, 13.103], [6.216, 1.503, 16.186], [9.182, 6.144, 19.77], [9.055, 7.37, 14.855], [5.518, 3.741, 16.268], [6.549, 6.428, 15.026], [4.399, 3.265, 13.286], [7.885, 0.246, 17.675], [5.446, 7.79, 16.438], [1.692, 3.587, 16.887], [7.296, 1.112, 12.948], [3.499, 8.001, 15.167], [9.643, 3.551, 10.834], [-0.537, 4.142, 16.845], [9.094, 4.648, 14.8], [7.642, 9.126, 19.21], [7.876, 5.083, 17.019], [3.776, 4.309, 18.667], [8.267, 2.474, 16.696]]}, "notes_on_the_results": {"known_limit": "Where our DFT code holds a lanthanide's 4f shell in the core, it uses pslibrary's PAW files with an added f projector. That projector was set by agreement with VASP, so a repeat in VASP isn't wholly independent. "}, "run_times": ["melt and quench of 2 cells with the learned potential PET-MAD, 64 runs (163 atoms): 2,783 to 5,676 s each on 4 vCPUs (AMD EPYC, Intel Xeon).", "r²SCAN relaxation in our DFT code, 128 runs (163 atoms): 131 to 1,271 s each on 16 vCPUs (AMD EPYC, Intel Xeon).", "HSE06 single point in our DFT code, 4 runs (163 atoms): 660 to 1,453 s each on 16 vCPUs (Intel Xeon)."]}